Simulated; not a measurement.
{"conductor": "TaP (TaAs type)", "space_group": "I4_1md (109)", "shape": "a free-standing (001) film whose faces are the two unlike sides of one cut, with the upper ending in Ta", "atoms_in_the_bare_cut's_repeat": "Ta2P2", "cover_on_the_upper_face": "Cl", "nominal_thickness_nm_at_r²SCAN's_lattice": 0.57, "series": ["The (001) films of TaP (TaAs type) whose faces are the two unlike sides of one cut, with the upper ending in Ta, with Cl on the upper face", "Covers on the 0.57 nm (001) film of TaP (TaAs type) whose faces are the two unlike sides of one cut, with the upper ending in Ta"], "about": "The ballistic conductance counts the channels that are open along the current, with the atoms at rest. It's the most that this perfect periodic structure could pass, with ideal contacts, and isn't a resistivity: a real line conducts far less once it's longer than a mean free path, and roughness can scatter its surface's states most.", "method": "Plane-wave PAW DFT in VASP, in r²SCAN, PBEsol, RPBE and PBEsol+SOC, at 450 eV, with the datasets P, Cl and Ta_pv, about 13 Å of vacuum and no dipole correction. The structure is r²SCAN's, and in PBEsol and RPBE it's scaled evenly to that method's own bulk volume, without being relaxed again. PBEsol+SOC adds spin–orbit coupling to PBEsol's converged potential, without further self-consistency. The self-consistent run, which gives the work function, has a Gaussian smearing of 0.06 eV, and k-points that span 60 Å or more. In its fixed potential we took the bands and their slopes at 825 k-points in r²SCAN, on a mesh that is 2 times as fine near the Fermi level. Our own script then continued each level linearly across its cell of that mesh, found the chemical potential at 300 K, and averaged the number of open channels over the electrons' energies. The bulk's values are calculated likewise, along the same direction, with our tests' finer mesh and shorter step, which may still leave them a few per cent too high. The nominal thickness is that of a layer that holds the conductor's atoms at the bulk's mean volume for an atom. The adsorption energy is over the bare film and half of a molecule of Cl2, at 0 K and with no zero-point energy, so a negative one binds. 1 fΩ m² is 10⁻¹⁵ Ω m², and one quantum is 77.5 µS.", "structure_found_by": "It's a flat cut through the crystal. It keeps r²SCAN's bulk lattice along its plane, in the shortest repeat. PBEsol relaxed all its atoms, both as cut and from a shaken start with no symmetry. The shaken one ended no lower, to within 4 meV, so r²SCAN then relaxed the other. Longer repeats and other packings weren't searched, so it needn't be the lowest form, and a real film might reconstruct or break up. One Cl atom in each repeat was then set on the upper face at 6 places in turn, and the whole film was shaken and relaxed in PBEsol. Those ended up to 0.56 eV apart, and r²SCAN relaxed the lowest, in any symmetry that it nearly had and that cost it no energy. It did the same for the next that was over 0.02 eV higher, and this is the lower of the two. Other coverages, other orders and starts beneath the face weren't tried. The cover has one atom in each repeat of the bare film, or 9.0 per nm². It's perfectly ordered, so it changes the bands but scatters nothing. Its atoms lie 3.3 Å apart, in rows that are 3.3 Å apart and run at 0° to [100] and 90° to [010]. r²SCAN's relaxation has 0.1 eV of smearing, and k-points that span 40 Å or more. With those it also tried a start with parallel moments and one with mixed signs. No moment of 0.1 μB stayed that lowers the cell by 3 meV, so the final runs start with no spin. The bare film, with which it's compared, is magnetic.", "tests": "Our sums gave free electrons' exact conductance within 1% in one, two and three dimensions, but they can miscount at a node or a small gap, usually upwards, unless the mesh there is very fine. Several metals' bulk conductances are within about 1% of those that a second code, our DFT code, gave by another method, and CoSi's and CuAl2's within 3%. A finer mesh moved most tested bulks' by at most about 1%. In seven films, of Cu, Ru, Mo, NiAl, MoP, CoSi and NbAs, a cutoff of 600 eV, 5 Å more vacuum, denser k-points or a finer mesh for the bands moved r²SCAN's conductance by at most 1.1%, its excess energy by 0.4% and its work function by 0.03 eV (0.7%). ", "lab_check": "The conductance hasn't been checked against measurements. The work functions missed our check, on 24 clean faces of ten elements, in films of 1.5 nm or more, against Derry, Kern and Worth's recommended values (as arXiv:1902.07811 quotes them). On average r²SCAN's were 0.28 eV (5.9%) off, PBEsol's 0.20 eV (4.2%) and RPBE's 0.41 eV (8.7%), mostly too low, where our mark was 5%. Their changes between faces were 38 to 43% off, against a mark of 35%, though about 89% had the right sign.", "doubts": ["Some of these results are doubtful; see the notes after them."], "results": {"r²SCAN": {"ballistic_conductance_along": {"[100]": {"in_quanta_of_2e2_over_h_per_nm_of_width": 5.75, "per_area_of_the_cross_section_per_fOhm_m2": 0.783, "the_bulk's_per_fOhm_m2": 0.0484, "over_the_bulk's": 16.2, "over_the_bare_film's": 2.14, "quanta_with_the_chemical_potential_shifted_by_eV": {"-0.2": 5.4, "-0.1": 5.43, "+0.1": 5.91, "+0.2": 5.5}, "conductivity_over_the_bulk's_if_all_states_had_one_lifetime": 12.3}, "[010]": {"in_quanta_of_2e2_over_h_per_nm_of_width": 2.75, "per_area_of_the_cross_section_per_fOhm_m2": 0.373, "the_bulk's_per_fOhm_m2": 0.0484, "over_the_bulk's": 7.72, "over_the_bare_film's": 0.955, "quanta_with_the_chemical_potential_shifted_by_eV": {"-0.2": 3.76, "-0.1": 3.12, "+0.1": 2.59, "+0.2": 2.45}, "conductivity_over_the_bulk's_if_all_states_had_one_lifetime": 4.14}}, "density_of_states_at_the_chemical_potential_per_eV_and_atom_of_the_conductor": 0.537, "the_bulk's_density_of_states": 0.0328, "mean_of_the_two_faces'_work_functions_eV": 5.29, "adsorption_energy_eV_per_atom": -3.63}, "PBEsol": {"lengths_scaled_by": 0.994, "ballistic_conductance_along": {"[100]": {"in_quanta_of_2e2_over_h_per_nm_of_width": 5.58, "per_area_of_the_cross_section_per_fOhm_m2": 0.764, "the_bulk's_per_fOhm_m2": 0.0482, "over_the_bulk's": 15.8, "over_the_bare_film's": 1.03, "quanta_with_the_chemical_potential_shifted_by_eV": {"-0.2": 5.92, "-0.1": 5.54, "+0.1": 5.87, "+0.2": 4.95}, "conductivity_over_the_bulk's_if_all_states_had_one_lifetime": 11.1}, "[010]": {"in_quanta_of_2e2_over_h_per_nm_of_width": 3.01, "per_area_of_the_cross_section_per_fOhm_m2": 0.412, "the_bulk's_per_fOhm_m2": 0.0482, "over_the_bulk's": 8.55, "over_the_bare_film's": 0.617, "quanta_with_the_chemical_potential_shifted_by_eV": {"-0.2": 3.65, "-0.1": 3.08, "+0.1": 2.82, "+0.2": 2.51}, "conductivity_over_the_bulk's_if_all_states_had_one_lifetime": 4.74}}, "density_of_states_at_the_chemical_potential_per_eV_and_atom_of_the_conductor": 0.606, "the_bulk's_density_of_states": 0.0335, "mean_of_the_two_faces'_work_functions_eV": 5.15, "adsorption_energy_eV_per_atom": -3.55}, "RPBE": {"lengths_scaled_by": 1.0073, "ballistic_conductance_along": {"[100]": {"in_quanta_of_2e2_over_h_per_nm_of_width": 5.59, "per_area_of_the_cross_section_per_fOhm_m2": 0.755, "the_bulk's_per_fOhm_m2": 0.0478, "over_the_bulk's": 15.8, "over_the_bare_film's": 1.11, "quanta_with_the_chemical_potential_shifted_by_eV": {"-0.2": 5.4, "-0.1": 5.31, "+0.1": 5.82, "+0.2": 4.82}, "conductivity_over_the_bulk's_if_all_states_had_one_lifetime": 11.7}, "[010]": {"in_quanta_of_2e2_over_h_per_nm_of_width": 2.78, "per_area_of_the_cross_section_per_fOhm_m2": 0.375, "the_bulk's_per_fOhm_m2": 0.0478, "over_the_bulk's": 7.85, "over_the_bare_film's": 0.562, "quanta_with_the_chemical_potential_shifted_by_eV": {"-0.2": 3.73, "-0.1": 3.11, "+0.1": 2.62, "+0.2": 2.34}, "conductivity_over_the_bulk's_if_all_states_had_one_lifetime": 4.31}}, "density_of_states_at_the_chemical_potential_per_eV_and_atom_of_the_conductor": 0.611, "the_bulk's_density_of_states": 0.036, "mean_of_the_two_faces'_work_functions_eV": 5.08, "adsorption_energy_eV_per_atom": -3.09}, "PBEsol+SOC": {"lengths_scaled_by": 0.994, "ballistic_conductance_along": {"[100]": {"in_quanta_of_2e2_over_h_per_nm_of_width": 5.58, "per_area_of_the_cross_section_per_fOhm_m2": 0.763, "the_bulk's_per_fOhm_m2": 0.0333, "over_the_bulk's": 22.9, "quanta_with_the_chemical_potential_shifted_by_eV": {"-0.2": 5.71, "-0.1": 5.58, "+0.1": 5.72, "+0.2": 4.68}, "conductivity_over_the_bulk's_if_all_states_had_one_lifetime": 20.5}, "[010]": {"in_quanta_of_2e2_over_h_per_nm_of_width": 3.04, "per_area_of_the_cross_section_per_fOhm_m2": 0.415, "the_bulk's_per_fOhm_m2": 0.0333, "over_the_bulk's": 12.5, "quanta_with_the_chemical_potential_shifted_by_eV": {"-0.2": 3.67, "-0.1": 3.17, "+0.1": 2.95, "+0.2": 2.39}, "conductivity_over_the_bulk's_if_all_states_had_one_lifetime": 8.6}}, "density_of_states_at_the_chemical_potential_per_eV_and_atom_of_the_conductor": 0.644, "the_bulk's_density_of_states": 0.0335}}, "agreement_on_the_conductance_per_area": {"[100]": {"range_across_methods_as_percent_of_their_mean": 4, "it_is": "above the bulk's in every method"}, "[010]": {"range_across_methods_as_percent_of_their_mean": 11, "it_is": "above the bulk's in every method"}}, "inside_the_film": {"about": "In r²SCAN. The shares of the conductance along [100] weigh each state by its projections on the atoms' spheres, which favour d orbitals.", "layers": 4, "spacings_of_the_top_layers_in_the_bulk_and_here_A": [[0.949, 0.97], [1.901, 1.89], [0.949, 0.984]], "the_cover": {"atoms_per_nm2": 9.0, "height_over_the_conductor's_highest_atom_A": 1.88, "bonds_within_1.25_times_its_shortest_A": {"Ta": [2.51, 2.51]}, "percent_of_the_conductance": 4.0}, "percent_of_the_conductance_by_layer_from_the_top": [["Ta", 58.9], ["P", 2.6], ["Ta", 21.3], ["P", 13.1]]}, "structure_in_r²SCAN": {"repeat_A": [[3.3248, 0.0, 0.0], [0.0, 3.3248, 0.0]], "currents'_directions": {"[100]": [1.0, 0.0, 0.0], "[010]": [0.0, -1.0, 0.0]}, "atoms_A": [["P", 0.072, 1.558, 7.466], ["Ta", 1.735, -0.105, 8.451], ["P", 1.735, 1.558, 10.341], ["Ta", 0.072, -0.105, 11.311], ["Cl", 0.072, 1.558, 13.194]]}, "notes_on_the_results": {"doubts": ["Of the bare film. It has moments in r²SCAN, unlike the bulk in these runs. r²SCAN tends to overestimate a metal's moments, so they may be too large or spurious.", "Of the bare film. The methods differ by over half on the largest moment, which is part of their spread."]}, "run_times": ["r²SCAN relaxation of a bulk crystal, in VASP, 2 runs (4 atoms): 54 to 181 s each on 16 vCPUs (AMD EPYC, Intel Xeon).", "r²SCAN bands of a bulk crystal, in VASP (4 atoms): 4,726 s on 32 vCPUs (Intel Xeon).", "PBEsol relaxation of a bulk crystal, in VASP, 2 runs (4 atoms): 17 to 97 s each on 16 vCPUs (AMD EPYC).", "PBEsol bands of a bulk crystal, in VASP (4 atoms): 1,688 s on 32 vCPUs (Intel Xeon).", "RPBE relaxation of a bulk crystal, in VASP, 2 runs (4 atoms): 16 to 93 s each on 16 vCPUs (AMD EPYC, Intel Xeon).", "RPBE bands of a bulk crystal, in VASP (4 atoms): 1,651 s on 32 vCPUs (Intel Xeon).", "PBEsol bands with spin–orbit coupling of a bulk crystal, in VASP (4 atoms): 15,539 s on 32 vCPUs (Intel Xeon).", "PBEsol relaxation of a film, in VASP, 10 runs (4 to 5 atoms): 25 to 544 s each on 16 vCPUs (AMD EPYC, Intel Xeon).", "r²SCAN relaxation of a film, in VASP, 5 runs (4 to 5 atoms): 300 to 477 s each on 16 vCPUs (AMD EPYC, Intel Xeon).", "r²SCAN single point of a film, in VASP, 8 runs (4 to 5 atoms): 126 to 692 s each on 16 vCPUs (AMD EPYC, Intel Xeon).", "r²SCAN bands of a film, in VASP, 2 runs (4 to 5 atoms): 1,028 to 2,152 s each on 16 vCPUs (AMD EPYC, Intel Xeon).", "r²SCAN single point of a bulk crystal, in VASP (4 atoms): 94 s on 16 vCPUs (AMD EPYC).", "PBEsol bands of a film, in VASP, 2 runs (4 to 5 atoms): 399 to 473 s each on 16 vCPUs (AMD EPYC).", "PBEsol single point of a film, in VASP, 2 runs (4 atoms): 130 to 166 s each on 16 vCPUs (AMD EPYC).", "PBEsol single point of a bulk crystal, in VASP (4 atoms): 56 s on 16 vCPUs (Intel Xeon).", "RPBE bands of a film, in VASP, 2 runs (4 to 5 atoms): 407 to 824 s each on 16 vCPUs (AMD EPYC).", "RPBE single point of a film, in VASP, 2 runs (4 atoms): 105 to 134 s each on 16 vCPUs (AMD EPYC, Intel Xeon).", "RPBE single point of a bulk crystal, in VASP (4 atoms): 102 s on 16 vCPUs (AMD EPYC).", "r²SCAN relaxation of a molecule, in VASP, 2 runs (2 atoms): 20 to 36 s each on 16 vCPUs (Intel Xeon).", "r²SCAN single point of a molecule, in VASP (2 atoms): 18 s on 16 vCPUs (AMD EPYC).", "PBEsol relaxation of a molecule, in VASP, 2 runs (2 atoms): 10 to 11 s each on 16 vCPUs (Intel Xeon).", "PBEsol single point of a molecule, in VASP (2 atoms): 6 s on 16 vCPUs (Intel Xeon).", "RPBE relaxation of a molecule, in VASP, 2 runs (2 atoms): 8 to 14 s each on 16 vCPUs (AMD EPYC).", "RPBE single point of a molecule, in VASP (2 atoms): 9 s on 16 vCPUs (AMD EPYC).", "PBEsol bands with spin–orbit coupling of a film, in VASP (5 atoms): 4,281 s on 16 vCPUs (AMD EPYC)."]}